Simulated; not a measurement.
{"formula": "Sc5RhPt2", "space_group": "Pbam", "property": "electric field gradients and quadrupole couplings", "method": {"name": "r²SCAN", "program": "dft", "known_error": "These runs use's own PAW data, which differ from the ground state's."}, "notes": ["The gradients are for atoms at rest. Vzz is the tensor's principal value of largest size. A coupling is the size of eQVzz/h, for the isotope's tabulated quadrupole moment Q (Stone, IAEA, INDC(NDS)-0833, 2021). A site's number counts its element's sites in the structure's order.", "Spin–orbit coupling is left out, which can move the gradients at and beside Pt. In our tests it moved some heavy elements' by next to nothing, and Bi's in Bi₂Se₃ by over half.", "We haven't compared a gradient at Pt with measurement, so the known error doesn't cover it."], "caution": "Some of these results are doubtful; see the notes after them.", "structure": {"cell": {"a": 6.359, "b": 10.868, "c": 4.495}, "sites": [["Sc", "2a", 0, 0, 0], ["Sc", "4g", 0.1515, 0.2854, 0], ["Sc", "4h", 0.18, 0.5969, 0.5], ["Rh", "2c", 0, 0.5, 0], ["Pt", "4h", 0.0811, 0.8464, 0.5]], "relaxed_in": "r²SCAN", "starting_structure": "a calculated one from the Alexandria database"}, "values": {"sites": {"Sc1": {"Vzz_1e21_V_per_m2": 2.47, "asymmetry": 0.42, "isotope": "45Sc", "quadrupole_coupling_size_MHz": 13.1, "highest_NQR_line_MHz": 2.76}, "Sc2": {"Vzz_1e21_V_per_m2": -1.98, "asymmetry": 0.88, "isotope": "45Sc", "quadrupole_coupling_size_MHz": 10.5, "highest_NQR_line_MHz": 2.07}, "Sc3": {"Vzz_1e21_V_per_m2": 0.68, "asymmetry": 0.3, "isotope": "45Sc", "quadrupole_coupling_size_MHz": 3.62, "highest_NQR_line_MHz": 0.77}, "Rh": {"Vzz_1e21_V_per_m2": -18.3, "asymmetry": 0.53}, "Pt": {"Vzz_1e21_V_per_m2": -28.6, "asymmetry": 0.86, "Vzz_axis": "along c"}}}, "ground_state": {"method": "r²SCAN", "program": "dft", "energy_above_hull_meV_per_atom": 73, "magnetic_order": "none"}, "notes_on_the_results": {"notes": ["By Löwdin's projections in the DFT code, Pt's d orbitals hold 9.03 electrons, and dxy + dx²−y² − (dxz + dyz)/2 − dz² is +0.03, with z along the axis of Vzz. These counts move charge from anions to cations, so they compare only between sites with like neighbours, and to about 0.03 electron. A positive imbalance makes Vzz more positive, but uneven p orbitals, which aren't counted, often outweigh it.", "The gradient at Pt is what is left of large parts that cancel.", "At Sc1, Sc2, Sc3 and Rh, a coarser mesh of k-points may change the gradient by up to a quarter, or by 0.04 × 10²¹ V/m² where it is small.", "Where the asymmetry is near 1, Vzz's sign and axis say little."]}, "run_times": {"this_property": ["r²SCAN single point with electric field gradients (16 atoms, 560 k-points): 4.2 min on 4 vCPUs (Intel Xeon).", "r²SCAN single point with electric field gradients on a coarser k-mesh as a check (16 atoms, 288 k-points): 81 s on 4 vCPUs (Intel Xeon).", "r²SCAN single point (16 atoms, 288 k-points): 28 s on 16 vCPUs (Intel Xeon).", "Together these used 29 vCPU-minutes."]}}